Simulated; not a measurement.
{"formula": "W2Fe3Pt4", "space_group": "C2/m", "property": "orbital make-up of the electronic states", "method": {"name": "r²SCAN, with Löwdin's projections of the states", "program": "our DFT code", "known_error": "In our tests on 61 crystals, our DFT code and VASP agreed within 0.05 eV on a centre and 1 point on a share nine times in ten, but another choice of orbitals often changes a share by 10 to 60% of itself, and typically moves a centre by 0.1 eV, or by 0.3 for an early metal's d and 0.7 for a metal's p."}, "notes": ["Our DFT code projects the states on free atoms' orbitals, made orthogonal by Löwdin's method, and our own script averages over energy, so counts and shares are approximate.", "A shell's centre is the mean energy of the middle 80% of its filled states, over all its element's atoms, and its marks are the means around their 10% and 90% points. Its count includes its share of the bonds, so a formally empty shell has one too.", "Energies are from the Fermi level, and states are counted down to −12 eV, or −17 for W 5d. A shell may have gaps between its marks, so its centre is a mean and needn't be a level. Weight in a distant band can pull a mark far out, and the centre too.", "Densities of states are of both spins, and are converged to about 5%, except beside narrow peaks and in dips. Those at the Fermi level are averaged over about 0.1 eV, so beside a steep edge they take in its tail.", "The rest of the states lies in shells that aren't named, such as most elements' outer s, or in no orbital, as between the atoms. Most metals' empty p shells aren't projected on, so their neighbours' counts and shares take in part of that weight.", "These states are calculated without spin–orbit coupling, which would split Pt 5d and W 5d.", "The remaining notes are on the crystal's structure and ground state.", "r²SCAN puts the magnetic metals Cr, Fe and Co too low in energy beside many of their compounds, so one that has been made can seem unstable, most of all where that element is among its competing phases.", "r²SCAN can give a metal moments that are too large, or that the real one lacks, and can choose the wrong order."], "structure": {"cell": {"a": 8.717, "b": 3.874, "c": 8.08, "beta": 110.09}, "sites": [["W", "4i", 0.323, 0, 0.7643], ["Fe", "2a", 0, 0, 0], ["Fe", "4i", 0.3369, 0, 0.4466], ["Pt", "4i", 0.0093, 0, 0.3325], ["Pt", "4i", 0.3347, 0, 0.1107]], "relaxed_in": "r²SCAN", "starting_structure": "a calculated one from the Alexandria database"}, "values": {"filled_shells": {"W 5d": {"electrons_per_atom": 5.0, "centre_eV": -3.35, "lower_mark_eV": -6.5, "upper_mark_eV": -0.7}, "Fe 3d": {"electrons_per_atom": 6.6, "centre_eV": -3.12, "lower_mark_eV": -5.5, "upper_mark_eV": -1.0}, "Pt 5d": {"electrons_per_atom": 8.9, "centre_eV": -4.44, "lower_mark_eV": -6.6, "upper_mark_eV": -1.8}}, "states_at_the_fermi_level_per_eV_per_atom": 0.38, "mean_states_per_eV_per_atom_in_ranges_from_the_fermi_level": {"−1.5 to 0 eV": 0.69, "−0.3 to 0 eV": 0.42, "0 to 0.3 eV": 0.45, "0 to 1.5 eV": 0.88}, "shares_at_the_fermi_level_percent": {"Fe 3d": 44, "W 5d": 22, "Pt 5d": 22, "the rest": 11}, "states_at_the_fermi_level_per_eV_per_atom_of_its_element": {"W 5d": 0.39, "Fe 3d": 0.51, "Pt 5d": 0.19}}, "ground_state": {"method": "r²SCAN", "program": "our DFT code", "energy_above_hull_meV_per_atom": 93, "magnetic_order": "ferrimagnetic"}, "notes_on_the_results": {"notes": ["Within 1.5 eV of the Fermi level the density of states, per eV and atom and averaged over about 0.1 eV, is highest (1.19) at +1.25 eV. Within 1.5 eV of the Fermi level it is lowest (0.38) at −0.05 eV."]}, "run_times": {"this_property": ["Our DFT code, r²SCAN single point with density of states (9 atoms, 11×11×11 k-mesh, 19×19×19 k-mesh for the density of states, spin-polarised): 3.9 min on 16 vCPUs (AMD EPYC)."]}}